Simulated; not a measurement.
{"formula": "TiO(SO4)", "space_group": "Pnma", "property": "refractive index and optical absorption", "method": {"name": "r²SCAN by independent particles, moved to HSE06's gap, without excitons, local fields, phonons or spin–orbit coupling", "program": "dft", "known_error": "In our tests on 54 crystals with direct gaps over 1.2 eV, it missed the refractive index measured below the gap by 3% on average, while Abbe numbers were about a quarter too high, and absorption near the edge was often only half the measured."}, "notes": ["The onsets share the error of HSE06's gap. In our tests on 25 oxides of early transition metals to which it gave 2 to 4 eV, HSE06 missed the measured gap, mostly an edge of absorption, by 0.4 eV on average, and was usually too wide.", "The remaining notes are on the crystal's structure and ground state.", "A real form can lie above another if it is made at high pressure or temperature. DFT can also misrank two forms, as r²SCAN puts rutile above anatase, and hcp Co above bcc.", "The gap in r²SCAN is typically 20 to 30% too narrow, by our tests."], "caution": "The crystal's structure or ground state is in some doubt; see the notes after the results.", "values": {"refractive_index_at_long_wavelengths": 1.85, "electronic_permittivity": 3.43, "refractive_index_at_589_nm": 1.92, "refractive_index_at_589_nm_by_polarisation": {"along a": 1.85, "along b": 2.01, "along c": 1.88}, "birefringence_at_long_wavelengths": 0.132, "birefringence_at_589_nm": 0.161, "abbe_number": 17, "onset_of_direct_absorption_at_1_per_μm_eV": 3.72, "onset_above_band_gap_eV": 0.02, "onset_of_direct_absorption_at_10_per_μm_eV": 3.77, "direct_absorption_at_589_nm_per_μm": 0, "efficiency_of_an_ideal_solar_cell_0.5_μm_thick_by_direct_absorption_percent": 0.5}, "structure": {"cell": {"a": 11.116, "b": 5.254, "c": 6.585}, "sites": [["Ti", "4c", 0.0563, 0.25, 0.1564], ["S", "4c", 0.3448, 0.25, 0.9767], ["O", "4a", 0, 0, 0], ["O", "4c", 0.2146, 0.25, 0.0205], ["O", "4c", 0.4082, 0.25, 0.1739], ["O", "8d", 0.1258, 0.5189, 0.3641]], "relaxed_in": "r²SCAN", "starting_structure": "a measured one from the Crystallography Open Database"}, "ground_state": {"method": "r²SCAN", "program": "dft", "energy_above_hull_meV_per_atom": 6, "magnetic_order": "none"}, "notes_on_the_results": {"notes": ["Every transition is moved up by 1.11 eV, which makes the least direct gap 3.71 eV, as in HSE06. That is also its band gap.", "The transition across r²SCAN's least direct gap, at Γ, is forbidden or nearly so: its Kane energy 2|p|²/m is under 0.01 eV. The first transition at that point whose mean Kane energy is 1 eV or more lies 0.82 eV higher. But absorption is strong just above that gap, so the transition across the least direct gap doesn't describe the edge.", "Some polarisation reaches 1 per μm at 3.72 eV, and at 4.14 eV all of them do, a spread of 0.43 eV. By axis, it is first reached at 4.08 eV along a, 3.72 eV along b and 4.14 eV along c.", "Up to 11 eV, the mean ε₂, smoothed, has peaks of 1.0 at 3.8 eV, 6.0 at 4.8 eV, 3.6 at 6.1 eV and 2.6 at 8.9 eV.", "The remaining notes are on the crystal's structure and ground state.", "Its volume ends 6% larger than in the measured structure from which it began, which is beyond the usual error.", "The crystal lies 6 meV per atom above another structure of this formula, one from the Materials Project in space group C2/c."]}, "run_times": {"this_property": ["HSE06 single point with band energies (28 atoms, 30 k-points, bands at 2 k-points): 2.3 min on 16 vCPUs (AMD EPYC).", "r²SCAN single point with independent-particle optics, 2 runs (28 atoms, 48 k-points): 23 s (1 k-point for the optics, 64 empty bands) and 8.7 min (103 empty bands) on 4 vCPUs (AMD EPYC).", "Together these used 73 vCPU-minutes."]}}